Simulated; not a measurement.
{"formula": "Tm5Mg24", "space_group": "I-43m", "property": "orbital make-up of the electronic states", "method": {"name": "r²SCAN, with Löwdin's projections of the states", "program": "our DFT code", "known_error": "In our tests on 61 crystals, our DFT code and VASP agreed within 0.05 eV on a centre and 1 point on a share nine times in ten, but another choice of orbitals often changes a share by 10 to 60% of itself, and typically moves a centre by 0.1 eV, or by 0.3 for an early metal's d and 0.7 for a metal's p."}, "notes": ["Our DFT code projects the states on free atoms' orbitals, made orthogonal by Löwdin's method, and our own script averages over energy, so counts and shares are approximate.", "A shell's centre is the mean energy of the middle 80% of its filled states, over all its element's atoms, and its marks are the means around their 10% and 90% points. Its count includes its share of the bonds, so a formally empty shell has one too.", "Energies are from the Fermi level, and states are counted down to −17 eV. A shell may have gaps between its marks, so its centre is a mean and needn't be a level. Weight in a distant band can pull a mark far out, and the centre too.", "Densities of states are of both spins, and are converged to about 5%, except beside narrow peaks and in dips. Those at the Fermi level are averaged over about 0.1 eV, so beside a steep edge they take in its tail.", "The d shell of Tm is wide enough to take in part of the neighbours' states, so its weight in the filled states and at the Fermi level can be too high.", "The remaining notes are on the crystal's structure and ground state.", "Tm is calculated as trivalent, with its 4f electrons held in the core, so their moment and levels are left out. Its PAW file is pslibrary's, regenerated with an added f projector that was set by agreement with VASP."], "caution": "Some of these results are doubtful; see the notes after them.", "structure": {"cell": {"a": 11.168}, "sites": [["Tm", "2a", 0, 0, 0], ["Tm", "8c", 0.186, 0.186, 0.186], ["Mg", "24g", 0.0903, 0.0903, 0.719], ["Mg", "24g", 0.1437, 0.1437, 0.4668]], "relaxed_in": "r²SCAN", "starting_structure": "a measured one from the Crystallography Open Database"}, "values": {"filled_shells": {"Tm 5d": {"electrons_per_atom": 2.7, "centre_eV": -1.29, "lower_mark_eV": -3.4, "upper_mark_eV": -0.2}}, "states_at_the_fermi_level_per_eV_per_atom": 0.6, "mean_states_per_eV_per_atom_in_ranges_from_the_fermi_level": {"−1.5 to 0 eV": 0.53, "−0.3 to 0 eV": 0.55, "0 to 0.3 eV": 0.61, "0 to 1.5 eV": 0.6}, "shares_at_the_fermi_level_percent": {"Tm 5d": 47, "the rest": 53}, "states_at_the_fermi_level_per_eV_per_atom_of_its_element": {"Tm 5d": 1.64}}, "ground_state": {"method": "r²SCAN", "program": "our DFT code", "energy_above_hull_meV_per_atom": 0, "magnetic_order_without_4f_moments": "none"}, "notes_on_the_results": {"notes": ["Within 1.5 eV of the Fermi level the density of states, per eV and atom and averaged over about 0.1 eV, is highest (0.93) at +1.30 eV. Within 1.5 eV of the Fermi level it is lowest (0.29) at +0.80 eV.", "The rest of the states lies in shells that aren't named, such as most elements' outer s, or in no orbital, as between the atoms. At the Fermi level it is so large that the named shells are a poor description. Most metals' empty p shells aren't projected on, so their neighbours' counts and shares take in part of that weight."]}, "run_times": {"this_property": ["Our DFT code, r²SCAN single point with density of states (29 atoms, 5×5×5 k-mesh, 9×9×9 k-mesh for the density of states): 88 s on 16 vCPUs (AMD EPYC)."]}}